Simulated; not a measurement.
{"formula": "FePd3As2", "space_group": "C2/m", "property": "altermagnetism and spin splitting", "method": {"name": "r²SCAN", "program": "dft", "known_error": "Its classing of a given order agreed with a second analysis for all 137 antiferromagnets in our tests, so it is as sure as the calculated order and structure."}, "notes": ["The remaining notes are on the crystal's structure and ground state.", "r²SCAN puts the magnetic metals Cr, Fe and Co too low in energy beside many of their compounds, so one that has been made can seem unstable, most of all where that element is among its competing phases.", "r²SCAN can give a metal moments that are too large, or that the real one lacks, and can choose the wrong order."], "structure": {"cell": {"a": 13.177, "b": 5.383, "c": 5.62, "beta": 112.39}, "sites": [["Fe", "4g", 0, 0.2492, 0], ["Pd", "4h", 0, 0.2496, 0.5], ["Pd", "4i", 0.1785, 0, 0.925], ["Pd", "4i", 0.3185, 0, 0.6075], ["As", "4i", 0.1241, 0, 0.3294], ["As", "4i", 0.3785, 0, 0.1118]], "relaxed_in": "r²SCAN", "starting_structure": "a calculated one from the Alexandria database"}, "values": {"is_altermagnet": false, "largest_spin_moment_within_a_sphere_μB": 2.16}, "ground_state": {"method": "r²SCAN", "program": "dft", "energy_above_hull_meV_per_atom": 45, "magnetic_order": "antiferromagnetic"}, "notes_on_the_results": {"notes": ["In the calculated order, spins are opposed in all of the Fe–Fe pairs at 2.68 Å and in all at 2.70 Å. The real crystal's pattern can be another.", "It isn't an altermagnet, since a translation takes one spin's atoms to the other's, which makes the two spins' bands the same at every k-point. None of the orders that were searched is one.", "The remaining notes are on the crystal's structure and ground state.", "The crystal's relaxation began in space group Ibam with 12 atoms in the primitive cell, and didn't keep that symmetry."]}}